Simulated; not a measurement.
{"formula": "Sr3Al3Ge2", "space_group": "Cmcm", "property": "relaxed structure and formation energy", "method": {"name": "r²SCAN", "program": "dft", "known_error": "On alloys and other crystals with few anions or none in our tests, it missed measured formation enthalpies by 0.05 eV per atom and volumes by 1.5% on average. Its competing phases and elements may have used any of our builds. Put on one zero, their energies agreed within 0.13 meV per atom in nine of ten, but about one magnetic run in fifty ended in another state."}, "notes": ["A learned potential took the relaxation's first steps, and DFT finished it. No distortion of lower symmetry was looked for, except any that an order of spins or orbitals brings, so the crystal may be unstable against one.", "The hull is built from a list of measured and predicted phases of these elements, in the same method. Most of those were relaxed by a learned potential and then loosely by DFT, which in a few left the potential's cell as it was.", "The states at the Fermi level are averaged over about 0.1 eV.", "A label such as Sr1 counts that element's sites, in the structure's order.", "The formation energy is relative to fcc Sr (ferromagnetic in r²SCAN, unlike the real metal; the moments lower that metal by about 8 meV per Sr atom), fcc Al and diamond Ge.", "Our list of phases has no other structure of this formula, so none was compared."], "structure": {"cell": {"a": 4.248, "b": 12.328, "c": 16.684}, "sites": [["Sr", "4c", 0, 0.0395, 0.25], ["Sr", "8f", 0, 0.3412, 0.0937], ["Al", "4c", 0, 0.7601, 0.25], ["Al", "8f", 0, 0.0671, 0.056], ["Ge", "8f", 0, 0.3619, 0.6192]], "relaxed_in": "r²SCAN", "before_relaxation": {"source": "a calculated one from the Alexandria database", "space_group": "Cmcm", "cell": {"a": 4.265, "b": 12.335, "c": 16.745}, "sites": [["Sr", "4c", 0, 0.0415, 0.25], ["Sr", "8f", 0, 0.3426, 0.0931], ["Al", "4c", 0, 0.7642, 0.25], ["Al", "8f", 0, 0.0677, 0.056], ["Ge", "8f", 0, 0.3599, 0.6192]]}}, "values": {"formation_energy_eV_per_atom": -0.481, "energy_above_hull_meV_per_atom": 59, "cohesive_energy_eV_per_atom": 3.47, "band_gap_eV": 0.0, "states_at_fermi_level_per_eV_per_atom": 0.33, "unenhanced_sommerfeld_coefficient_mJ_per_K2_per_mol_of_atoms": 0.77, "density_g_per_cm3": 3.72, "volume_Å3_per_atom": 27.3, "magnetic_order": "none", "dimensions_of_bonding": 3, "is_polar": false, "nearest_neighbours_Å": {"Al–Al": 2.5, "Al–Ge": 2.53, "Sr–Al": 3.25, "Sr–Ge": 3.28}, "neighbours": {"Sr1": "5 Al (2 at 3.25, 1 at 3.44 and 2 at 3.45 Å), 4 Ge at 3.28 Å and 6 Sr (4 at 4.16 and 2 at 4.25 Å)", "Sr2": "4 Ge (2 at 3.31, 1 at 3.56 and 1 at 3.69 Å), 7 Al at 3.44 to 3.56 Å and 4 Sr (2 at 4.16 and 2 at 4.25 Å)", "Al1": "2 Ge at 2.65 Å (111° apart) and 7 Sr (1 at 3.44, 2 at 3.45 and 4 at 3.51 Å)", "Al2": "1 Al at 2.50 Å, 2 Ge at 2.53 Å and 6 Sr at 3.25 to 3.56 Å", "Ge": "3 Al (2 at 2.53 and 1 at 2.65 Å) and 6 Sr at 3.28 to 3.69 Å"}, "lowest_mixture_of_other_formulas": [{"formula": "Sr3Al2Ge2", "space_group": "Immm", "share_of_atoms": 0.656, "formation_energy_eV_per_atom": -0.602, "structure_is_from": "the Materials Project"}, {"formula": "SrAlGe", "space_group": "P-6m2", "share_of_atoms": 0.188, "formation_energy_eV_per_atom": -0.557, "structure_is_from": "the Materials Project"}, {"formula": "SrAl4", "space_group": "I4/mmm", "share_of_atoms": 0.156, "formation_energy_eV_per_atom": -0.26, "structure_is_from": "the Materials Project"}], "energy_above_that_mixture_meV_per_atom": 59}, "notes_on_the_results": {"notes": ["No moments survive from a start with parallel spins."]}, "run_times": {"relaxation_and_ground_state": ["The learned potential PET-MAD, first guess at the structure, which DFT may not use (16 atoms): 12 s on 4 vCPUs (AMD EPYC).", "r²SCAN single point, 2 runs (16 atoms): 15 s (96 k-points, light settings) and 27 s (24 k-points, spin-polarised) on 4 vCPUs (AMD EPYC).", "r²SCAN single point, 2 runs (16 atoms): 11 s (192 k-points) and 13 s (96 k-points, spin-polarised, light settings) on 16 vCPUs (AMD EPYC).", "r²SCAN relaxation (16 atoms, 108 k-points, 5 steps): 15 s on 16 vCPUs (AMD EPYC).", "r²SCAN single point with band energies (16 atoms, 120 k-points, bands at 112 k-points): 21 s on 16 vCPUs (AMD EPYC).", "Together these used 20 vCPU-minutes."]}}